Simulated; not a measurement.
{"formula": "Co3PdSb12", "space_group": "R-3", "property": "Mössbauer parameters", "of": {"nucleus": "121Sb"}, "method": {"name": "r²SCAN", "program": "dft", "known_error": "In our tests its isomer shifts missed 16 measured ones by 0.5 mm/s on average, and its quadrupole couplings missed 83 measured ones of various elements, three of them Sb's, by 10% in the median."}, "notes": ["The parameters are for atoms at rest. Velocities are for the γ ray of 37.13 keV. The coupling is eQVzz, for the ground level's tabulated quadrupole moment Q of −543 mb (Stone, IAEA, INDC(NDS)-0833, 2021). A site's number counts its element's sites in the structure's order.", "The hyperfine field rests on the calculated magnetic order, leaves out its orbital and dipolar parts, and isn't given as a value. At Sb in Pd₂MnSb it was 15% too large (Phys. Rev. C 13, OSTI 7362589).", "The isomer shift is against InSb, from the density at the nucleus by a straight line that is fitted to the measured shifts of 16 sites. In our tests that line put InSb itself at +0.47 mm/s, and not at zero. How well it ranks similar crystals hasn't been tested.", "Spin–orbit coupling is left out, which can move the gradients at and beside Sb. In our tests it moved some heavy elements' by next to nothing, and Bi's in Bi₂Se₃ by over half.", "The gradients are those of the magnetic state, whose order, uneven filling of the orbitals or slight distortion can give a site a gradient or an asymmetry that the structure's symmetry forbids.", "The remaining notes are on the crystal's structure and ground state.", "r²SCAN puts the magnetic metals Cr, Fe and Co too low in energy beside many of their compounds, so one that has been made can seem unstable, most of all where that element is among its competing phases."], "caution": "The crystal's structure or ground state is in some doubt; see the notes after the results.", "structure": {"cell": {"a": 12.997, "c": 7.905}, "sites": [["Co", "9d", 0.5, 0, 0.5], ["Pd", "3b", 0, 0, 0.5], ["Sb", "18f", 0.0067, 0.1783, 0.3246], ["Sb", "18f", 0.0577, 0.7832, 0.116]], "relaxed_in": "r²SCAN", "starting_structure": "a calculated one, made by putting other elements into a structure from the Materials Project or the Crystallography Open Database and relaxing it with the learned potential PET-OMat"}, "values": {"sites": {"Sb1": {"isomer_shift_mm_per_s": -1.0, "quadrupole_coupling_mm_per_s": 5.86, "Vzz_1e21_V_per_m2": -13.4, "asymmetry": 0.6, "Vzz_axis": "towards a neighbouring Co", "contact_hyperfine_field_T": null}, "Sb2": {"isomer_shift_mm_per_s": -0.85, "quadrupole_coupling_mm_per_s": 7.84, "Vzz_1e21_V_per_m2": -17.9, "asymmetry": 0.59, "Vzz_axis": "at 25° to its shortest bond (to Co)", "contact_hyperfine_field_T": null}}, "mean_isomer_shift_mm_per_s": -0.93}, "ground_state": {"method": "r²SCAN", "program": "dft", "energy_above_hull_meV_per_atom": 15, "magnetic_order": "ferromagnetic"}, "notes_on_the_results": {"notes": ["At Sb1 the calculation gives a contact hyperfine field of +16.0 T, counted as positive along the crystal's net spin moment.", "At Sb2 the calculation gives a contact hyperfine field of +13.9 T, counted as positive along the crystal's net spin moment.", "By Löwdin's projections, Sb1's valence shell holds 1.72 s and 3.29 p electrons, of which the p orbital along the axis of Vzz holds 1.17 electrons, and the two across it 1.06 each on average; Sb2's valence shell holds 1.72 s and 3.29 p electrons, of which the p orbital along the axis of Vzz holds 1.21 electrons, and the two across it 1.04 each on average. These counts move charge from anions to cations, so they compare only between sites with like neighbours, and to about 0.03 electron. In our tests an imbalance of under 0.2 electron followed the gradient poorly. In a few test crystals an s electron was worth about −19 mm/s of shift, and a p electron +1.", "The remaining notes are on the crystal's structure and ground state.", "DFT often gives a metal weak moments that the real one lacks, so this one's may not be real."]}, "run_times": {"this_property": ["r²SCAN single point with electric field gradients, 2 runs (16 atoms, spin-polarised): 1.9 min (256 k-points) and 2.1 min (8×8×8 k-mesh) on 16 vCPUs (AMD EPYC).", "r²SCAN single point (16 atoms, 256 k-points, spin-polarised): 1.7 min on 16 vCPUs (AMD EPYC).", "Together these used 91 vCPU-minutes."]}}